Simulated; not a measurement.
{"formula": "NaAgSe", "space_group": "P4/nmm", "property": "elastic stiffness", "method": {"name": "r²SCAN, from the stresses under strains of about 1% with the atoms relaxed, at 0 K", "program": "dft", "known_error": "In our tests of r²SCAN on semiconductors and insulators without moments, the bulk modulus was typically 6% from the measured one (167 crystals), and the shear modulus 4%, mostly too high (57)."}, "notes": ["The constants are the independent ones, in Voigt's notation, with x along a and y in the plane of a and b.", "The first three moduli are a polycrystal's, as Hill's means of Reuss's and Voigt's bounds, and they give the sound speeds and the Debye temperature. The hydrostatic bulk modulus is a single crystal's, in the limit of zero pressure. The minimum conductivity is Cahill's estimate of what vibrations alone would carry in the same solid fully disordered, at high temperature, and isn't the crystal's.", "An elastically stable crystal can still have unstable vibrations.", "The remaining notes are on the crystal's structure and ground state.", "r²SCAN puts Cu's and Ag's filled d levels too high, so such a compound's gap is typically 0.6 to 1.1 eV too narrow, and can close."], "structure": {"origin_choice": 2, "cell": {"a": 4.223, "c": 7.296}, "sites": [["Na", "2c", 0.25, 0.25, 0.3425], ["Ag", "2a", 0.75, 0.25, 0], ["Se", "2c", 0.25, 0.25, 0.7486]], "relaxed_in": "r²SCAN", "starting_structure": "a calculated one, made by putting other elements into a structure from the Materials Project or the Crystallography Open Database and relaxing it with the learned potential PET-OMat"}, "values": {"bulk_modulus_GPa": 40.2, "shear_modulus_GPa": 18.9, "young_modulus_GPa": 49.1, "poisson_ratio": 0.3, "elastically_stable": true, "elastic_constants_GPa": {"C11": 72.4, "C12": 17.9, "C13": 28.7, "C33": 66.9, "C44": 17.8, "C66": 15.3}, "density_g_per_cm3": 5.36, "hydrostatic_bulk_modulus_GPa": 40.2, "bulk_modulus_bounds_GPa": [40.2, 40.2], "shear_modulus_bounds_GPa": [18.6, 19.3], "universal_anisotropy_index": 0.19, "bulk_over_shear_modulus": 2.13, "young_moduli_along_x_y_z_GPa": [59.6, 59.6, 48.7], "linear_compressibilities_along_x_y_z_per_TPa": [8.69, 8.69, 7.49], "longitudinal_sound_speed_km_per_s": 3.5, "transverse_sound_speed_km_per_s": 1.88, "mean_sound_speed_km_per_s": 2.1, "debye_temperature_K": 224, "minimum_lattice_thermal_conductivity_W_per_m_K": 0.52}, "ground_state": {"method": "r²SCAN", "program": "dft", "energy_above_hull_meV_per_atom": 0, "magnetic_order": "none"}, "run_times": {"this_property": ["r²SCAN relaxation in a fixed cell for the elastic constants, 4 runs (6 atoms, 384 k-points, 3 steps): 13 to 27 s each on 16 vCPUs (Intel Xeon), summing to 69 s.", "r²SCAN relaxation in a fixed cell for the elastic constants (6 atoms, 384 k-points, 1 step): 10 s on 4 vCPUs (Intel Xeon).", "Together these used 19 vCPU-minutes."]}}